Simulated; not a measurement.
{"formula": "ZrSiO4", "space_group": "I4_1/amd", "property": "a dopant's or impurity's charge states, levels and formation energy", "of": {"defect": "Be on Si's site"}, "series": ["Guests on Si's site in ZrSiO4 (I4_1/amd)", "Be on Si's site in different crystals"], "results": {"r²SCAN": {"method": {"name": "r²SCAN supercell at one k-point, searched from several starting structures in PBEsol, corrected for its size, and set against HSE06's band edges, with the energies of the states that are stable or nearly so from a larger supercell of 252 atoms", "program": "VASP 6.6.1 for the supercells and the alignment of the band edges, and our DFT code for the host's permittivities, gap in HSE06 and competing phases, with our own scripts for the search, the relaxations and the size correction", "known_error": "As it's run here, against 16 measured levels of s and p elements on a site (12 in Si or Ge), this method was 0.09 eV off on average, or 7% of the gap (34% at worst), where guessing mid-gap is 31% off. That passed our mark. It gave no value for 2 more. The tests of the method as it's run here weren't blind: the calculation, and our rules for which values count, were refined after results on those cases had been seen, though nothing was fitted to them. Localised holes have come out as much as 0.8 eV too deep, which for Zn in Ga₂O₃ was 108% of the measured depth. Formation energies were checked only for 8 interstitial 3d metals in Si, and were 0.43 eV (16%) from measured ones on average, and mostly too low.", "formation_energies": "They are VASP's, all raised by 0.04 eV, which is our DFT code's difference from it on single points at a charge of −2, each with its own elements. That is because VASP's PAW files here are lighter."}, "values": {"host_band_gap_in_HSE06_eV": 6.45, "stable_charges": [1, 0, -1, -2], "transition_levels": [{"charges": "+1/0", "above_valence_band_eV": 0.91, "below_conduction_band_eV": 5.54}, {"charges": "0/-1", "above_valence_band_eV": null, "below_conduction_band_eV": null}, {"charges": "-1/-2", "rests_on": "the carrier's orbital in the distorted cell without it, which avoids self-interaction", "above_valence_band_eV": 1.82, "below_conduction_band_eV": 4.62, "kind": "hole localised at the defect"}], "formation_energy_with_fermi_level_at_valence_band_top_eV": {"+1": 3.24, "0": 4.15, "-1": 5.15, "-2": 6.98}, "formation_energy_with_fermi_level_in_mid_gap_eV": 0.53, "growth_for_these_energies": {"favours_the_defect": "most", "chemical_potentials_from_elements_at_0_K_eV": {"Be": -4.85, "Si": -7.11}, "in_equilibrium_with": ["O₂ gas at 1000 K and 1 bar", "solid BeO from the Materials Project", "solid ZrO₂ from the Materials Project"]}, "unpaired_electrons": {"+1": null, "0": 2, "-1": 1, "-2": 0}, "capture_of_a_carrier": {"charge_before": -1, "captures": "electron", "zero_phonon_line_eV": 4.62, "relaxation_energy_eV": 1.29, "mean_phonon_energy_meV": 65, "huang_rhys_factor": 19.8, "classical_barrier_to_nonradiative_capture_eV": 2.16, "emission_peak_if_radiative_eV": 3.33, "emission_width_at_300_K_eV": 0.74}}, "bader_charges": {"method": "Bader's partition of r²SCAN's density in our DFT code, on VASP's structures and spins, in units of e. They are usually much smaller than formal charges.", "by_the_cell's_charge": {"+1": {"guest": 1.75, "atom_that_it_replaces": 3.32, "nearest_neighbours": [{"element": "O", "count": 4, "mean_charge": -0.98, "in_the_perfect_crystal": -1.52}]}, "0": {"guest": 1.76, "atom_that_it_replaces": 3.32, "nearest_neighbours": [{"element": "O", "count": 4, "mean_charge": -1.17, "in_the_perfect_crystal": -1.52}]}, "−2": {"guest": 1.76, "atom_that_it_replaces": 3.32, "nearest_neighbours": [{"element": "O", "count": 4, "mean_charge": -1.39, "in_the_perfect_crystal": -1.52}]}}}, "second_code": {"method": "Our DFT code repeated the stable states in r²SCAN as single points on VASP's structures and spins, with its own PAW files and its own energies of the elements. It then searched each for a lower electronic state, with the spin free and the atoms held. The structures, the band edges, any change in a larger supercell and any hydrogen-like estimate are taken from the first calculation, so those aren't checked. For a localised carrier only the closed shell at its structure was repeated, since its energy is taken from that.", "levels_above_valence_band": {"(+1/0)": {"VASP_eV": 0.91, "dft_eV": 0.98, "difference_as_percent_of_the_gap": 1.1}, "(−1/−2)": {"VASP_eV": 1.82, "dft_eV": 1.81, "difference_as_percent_of_the_gap": -0.3}}, "formation_energy_from_the_elements_in_mid_gap": {"VASP_eV": 2.74, "dft_eV": 2.78, "difference_as_percent": 1.5}, "search_by_charge": {"+1": "It found no state more than 0.05 eV lower.", "0": "It found no state more than 0.05 eV lower.", "−2": "It found no state more than 0.05 eV lower."}}}, "HSE06": {"method": {"name": "HSE06 supercell at one k-point, with the atoms relaxed from where r²SCAN left them after a search in PBEsol, and also from where the other hybrid did, and corrected for its size, with r²SCAN's changes of energy in a larger supercell of 252 atoms", "program": "Our DFT code, after the semilocal runs in VASP 6.6.1, with our own scripts for the search, the relaxations and the size correction", "known_error": "As it's run here, against 18 measured levels of s and p elements on a site (13 in Si or Ge), this method was 0.08 eV off on average, or 9% of the gap (36% at worst), and mostly too high, where guessing mid-gap is 32% off. That passed our mark. The tests of the method as it's run here weren't blind: the calculation, and our rules for which values count, were refined after results on those cases had been seen, though nothing was fitted to them. It usually binds a localised hole less deeply than the study in r²SCAN does."}, "values": {"host_band_gap_eV": 6.46, "stable_charges": [2, 1, 0, -1, -2], "transition_levels": [{"charges": "+2/+1", "above_valence_band_eV": 0.19, "below_conduction_band_eV": 6.27}, {"charges": "+1/0", "above_valence_band_eV": 1.17, "below_conduction_band_eV": 5.29}, {"charges": "0/-1", "above_valence_band_eV": 1.29, "below_conduction_band_eV": 5.17}, {"charges": "-1/-2", "above_valence_band_eV": 1.58, "below_conduction_band_eV": 4.88}], "capture_of_a_carrier": {"charge_before": -1, "captures": "electron", "zero_phonon_line_eV": 4.88, "relaxation_energy_eV": 1.5, "mean_phonon_energy_meV": 64, "huang_rhys_factor": 23.3, "classical_barrier_to_nonradiative_capture_eV": 1.89, "emission_peak_if_radiative_eV": 3.37, "emission_width_at_300_K_eV": 0.8}, "further_charges_may_be_stable": true}}, "DD-RSH-CAM": {"method": {"name": "DD-RSH-CAM supercell at one k-point, with the atoms relaxed from where r²SCAN left them after a search in PBEsol, and corrected for its size, with r²SCAN's changes of energy in a larger supercell of 252 atoms", "program": "Our DFT code, after the semilocal runs in VASP 6.6.1, with our own scripts for the search, the relaxations and the size correction", "known_error": "As it's run here, against 16 measured levels of s and p elements on a site (13 in Si or Ge), this method was 0.10 eV off on average, or 10% of the gap (42% at worst), and mostly too high, where guessing mid-gap is 31% off. That passed our mark. It gave no value for 2 more. The tests of the method as it's run here weren't blind: the calculation, and our rules for which values count, were refined after results on those cases had been seen, though nothing was fitted to them. Localised holes have come out over 1 eV too deep, which for Li in MgO is over 150% of the measured depth."}, "values": {"host_band_gap_eV": 8.0, "stable_charges": [2, 1, 0, -1, -2], "transition_levels": [{"charges": "+2/+1", "above_valence_band_eV": 1.29, "below_conduction_band_eV": 6.7}, {"charges": "+1/0", "above_valence_band_eV": 1.98, "below_conduction_band_eV": 6.02}, {"charges": "0/-1", "above_valence_band_eV": 2.58, "below_conduction_band_eV": 5.42}, {"charges": "-1/-2", "above_valence_band_eV": 2.87, "below_conduction_band_eV": 5.13}], "capture_of_a_carrier": {"charge_before": -1, "captures": "electron", "zero_phonon_line_eV": 5.13, "relaxation_energy_eV": 1.69, "mean_phonon_energy_meV": 65, "huang_rhys_factor": 26.1, "classical_barrier_to_nonradiative_capture_eV": 1.75, "emission_peak_if_radiative_eV": 3.44, "emission_width_at_300_K_eV": 0.84}, "further_charges_may_be_stable": true}}}, "agreement": "The functionals r²SCAN, HSE06 and DD-RSH-CAM agree that this defect can turn positive (a donor level) or negative (an acceptor level), but not on its charges: in r²SCAN it is stable at a charge of +1, 0, −1 and −2; in HSE06 and DD-RSH-CAM at +2, +1, 0, −1 and −2. A level counts here however deep it is, and needn't dope the crystal. Further charges may be stable in HSE06 and DD-RSH-CAM. Of the levels that can be compared, (+2/+1) differs most: HSE06 and DD-RSH-CAM put it 3% and 16% of the way up their gaps, and differ by 13% of the gap. Levels that aren't settled in r²SCAN are left out of this comparison, and may differ more. These results aren't independent: the hybrids start from r²SCAN's structures and spins, or from each other's, and try no other charge, and r²SCAN takes HSE06's band edges. At a charge of +1 the two hybrids ended in different structures. Each tried the other's only where its notes say so, and no value of r²SCAN's comes from either. At a charge of +1 their spins differ, with a net moment of 1 μB in r²SCAN, 1 μB in HSE06 and 3 μB in DD-RSH-CAM.", "formation_energy_from_the_elements_in_mid_gap": {"about": "The guest comes from its element at 0 K, and any atom that it replaces returns to its own, so no compound limits their chemical potentials. The Fermi level is in the middle of HSE06's gap, and each method has its own lowest charge there. The elements have r²SCAN's structures and magnetic orders in each method, but for weak moments and moves worth under 0.05 eV, and any change that r²SCAN found in a larger supercell is added in each. Unless it's noted otherwise, the r²SCAN and rev-vdW-DF2 values are VASP's, shifted by our DFT code's difference from it on single points in r²SCAN. The HSE06 value comes from the same code and supercells as its levels, with no dispersion forces. The rev-vdW-DF2 value comes from single points in VASP on r²SCAN's structures and spins, at each charge within 0.5 eV of the lowest in r²SCAN. HSE06's and rev-vdW-DF2's formation energies haven't been checked against measurements.", "r²SCAN": {"program": "VASP, shifted towards our DFT code", "charge": -2, "energy_eV": 2.78}, "HSE06": {"program": "our DFT code", "charge": -2, "energy_eV": 2.89, "by_charge_with_fermi_level_at_valence_band_top_eV": {"+2": 5.12, "+1": 5.31, "0": 6.48, "−1": 7.77, "−2": 9.35}}, "rev-vdW-DF2": {"program": "VASP, shifted towards our DFT code", "charge": -2, "energy_eV": 2.34}, "agreement": {"on_the_sign": "they agree", "spread_eV": 0.55, "spread_as_percent_of_the_mean_size": 21}}, "explaining_quantities": {"about": "These are for the first supercell, and the charges that came out stable, except those whose energy is only an estimate. Each functional relaxes from the last one's structure, and stops once it's predicted to gain under 8 meV more (16 in r²SCAN, after its first step), so distances may be a few hundredths of an Å off its own minimum, or still the last one's. One k-point can split bonds that should be equal, by as much as 6% for a soft centre in a narrow gap, and so a splitting of that size doesn't show a real distortion. A guest's move off its site may be false too. Orbitals are Kohn–Sham ones at the supercell's one k-point, which misses the band edges, and count from that functional's own valence-band top with no correction for the cell's charge, so they aren't transition levels. The nearest atoms needn't all be bonded.", "host_band_edges_on_r²SCAN's_structure_with_the_mean_potentials_aligned": {"r²SCAN": {"valence_band_top_eV": 0.0, "conduction_band_bottom_eV": 5.23}, "HSE06": {"valence_band_top_eV": -0.82, "conduction_band_bottom_eV": 5.63}}, "host_static_permittivity_in_r²SCAN_principal_values": [11.9, 12.6, 12.6], "r²SCAN": {"moments_and_shares": "within VASP's atomic spheres", "nearest_atoms_of_the_replaced_atom_Å": {"O": [1.62, 1.62, 1.62, 1.62]}, "by_charge": {"+1": {"is_settled": false, "nearest_atoms_Å": {"O": [1.49, 1.49, 1.62, 1.63]}, "guest_off_its_site_Å": 0.37, "largest_move_of_a_host_atom_Å": 0.5, "the_cell's_moment_μB": 1, "moment_on_the_guest_μB": -0.01, "highest_filled_orbital": {"eV": -0.02, "percent_on_the_guest": 0}, "lowest_empty_orbital": {"eV": 0.28, "percent_on_the_guest": 0}}, "0": {"nearest_atoms_Å": {"O": [1.61, 1.61, 1.62, 1.62]}, "guest_off_its_site_Å": 0.01, "largest_move_of_a_host_atom_Å": 0.05, "the_cell's_moment_μB": 2, "moment_on_the_guest_μB": -0.03, "highest_filled_orbital": {"eV": 0.12, "percent_on_the_guest": 0}, "lowest_empty_orbital": {"eV": 0.31, "percent_on_the_guest": 0}}, "-1": {"nearest_atoms_Å": {"O": [1.61, 1.61, 1.62, 1.7]}, "guest_off_its_site_Å": 0.13, "largest_move_of_a_host_atom_Å": 0.12, "percent_of_the_trapped_carrier_on_the_guest": 0}, "-2": {"nearest_atoms_Å": {"O": [1.63, 1.64, 1.64, 1.65]}, "guest_off_its_site_Å": 0.01, "largest_move_of_a_host_atom_Å": 0.14, "the_cell's_moment_μB": 0, "highest_filled_orbital": {"eV": 0.3, "percent_on_the_guest": 0}, "lowest_empty_orbital": {"eV": 5.2, "percent_on_the_guest": 0}}}}, "HSE06": {"moments_and_shares": "Hirshfeld's and Voronoi's, in our DFT code", "nearest_atoms_of_the_replaced_atom_Å": {"O": [1.62, 1.62, 1.62, 1.62]}, "by_charge": {"+2": {"nearest_atoms_Å": {"O": [1.44, 1.52, 1.63, 1.63]}, "guest_off_its_site_Å": 0.43, "largest_move_of_a_host_atom_Å": 0.56, "the_cell's_moment_μB": 2, "moment_on_the_guest_μB": 0.04, "highest_filled_orbital": {"eV": -0.03, "percent_on_the_guest": 0}, "lowest_empty_orbital": {"eV": 1.34, "percent_on_the_guest": 3}}, "+1": {"nearest_atoms_Å": {"O": [1.47, 1.47, 1.65, 1.65]}, "guest_off_its_site_Å": 0.44, "largest_move_of_a_host_atom_Å": 0.56, "the_cell's_moment_μB": 1, "moment_on_the_guest_μB": 0.01, "highest_filled_orbital": {"eV": 0.03, "percent_on_the_guest": 0}, "lowest_empty_orbital": {"eV": 2.02, "percent_on_the_guest": 1}}, "0": {"nearest_atoms_Å": {"O": [1.58, 1.58, 1.67, 1.67]}, "guest_off_its_site_Å": 0.19, "largest_move_of_a_host_atom_Å": 0.11, "the_cell's_moment_μB": 2, "moment_on_the_guest_μB": 0.04, "highest_filled_orbital": {"eV": 0.06, "percent_on_the_guest": 1}, "lowest_empty_orbital": {"eV": 2.07, "percent_on_the_guest": 2}}, "-1": {"nearest_atoms_Å": {"O": [1.61, 1.61, 1.62, 1.72]}, "guest_off_its_site_Å": 0.16, "largest_move_of_a_host_atom_Å": 0.12, "the_cell's_moment_μB": 1, "moment_on_the_guest_μB": 0.01, "highest_filled_orbital": {"eV": 0.17, "percent_on_the_guest": 1}, "lowest_empty_orbital": {"eV": 2.43, "percent_on_the_guest": 1}}, "-2": {"nearest_atoms_Å": {"O": [1.64, 1.65, 1.65, 1.65]}, "guest_off_its_site_Å": 0.01, "largest_move_of_a_host_atom_Å": 0.14, "the_cell's_moment_μB": 0, "highest_filled_orbital": {"eV": 0.33, "percent_on_the_guest": 0}, "lowest_empty_orbital": {"eV": 6.42, "percent_on_the_guest": 0}}}}, "DD-RSH-CAM": {"moments_and_shares": "Hirshfeld's and Voronoi's, in our DFT code", "nearest_atoms_of_the_replaced_atom_Å": {"O": [1.62, 1.62, 1.62, 1.62]}, "by_charge": {"+2": {"nearest_atoms_Å": {"O": [1.43, 1.54, 1.62, 1.62]}, "guest_off_its_site_Å": 0.44, "largest_move_of_a_host_atom_Å": 0.56, "the_cell's_moment_μB": 2, "moment_on_the_guest_μB": 0.04, "highest_filled_orbital": {"eV": -0.02, "percent_on_the_guest": 0}, "lowest_empty_orbital": {"eV": 3.64, "percent_on_the_guest": 3}}, "+1": {"nearest_atoms_Å": {"O": [1.53, 1.64, 1.64, 1.65]}, "guest_off_its_site_Å": 0.18, "largest_move_of_a_host_atom_Å": 0.13, "the_cell's_moment_μB": 3, "moment_on_the_guest_μB": 0.06, "highest_filled_orbital": {"eV": 0.01, "percent_on_the_guest": 1}, "lowest_empty_orbital": {"eV": 4.17, "percent_on_the_guest": 3}}, "0": {"nearest_atoms_Å": {"O": [1.58, 1.58, 1.68, 1.68]}, "guest_off_its_site_Å": 0.22, "largest_move_of_a_host_atom_Å": 0.1, "the_cell's_moment_μB": 2, "moment_on_the_guest_μB": 0.04, "highest_filled_orbital": {"eV": 0.09, "percent_on_the_guest": 1}, "lowest_empty_orbital": {"eV": 4.39, "percent_on_the_guest": 3}}, "-1": {"nearest_atoms_Å": {"O": [1.61, 1.61, 1.62, 1.73]}, "guest_off_its_site_Å": 0.18, "largest_move_of_a_host_atom_Å": 0.12, "the_cell's_moment_μB": 1, "moment_on_the_guest_μB": 0.02, "highest_filled_orbital": {"eV": 0.19, "percent_on_the_guest": 1}, "lowest_empty_orbital": {"eV": 4.79, "percent_on_the_guest": 2}}, "-2": {"nearest_atoms_Å": {"O": [1.65, 1.66, 1.66, 1.66]}, "guest_off_its_site_Å": 0.0, "largest_move_of_a_host_atom_Å": 0.14, "the_cell's_moment_μB": 0, "highest_filled_orbital": {"eV": 0.36, "percent_on_the_guest": 1}, "lowest_empty_orbital": {"eV": 7.95, "percent_on_the_guest": 0}}}}}, "structure": {"host": {"relaxed_in": "r²SCAN", "relaxed_by": "our DFT code", "origin_choice": 2, "cell": {"a": 6.623, "c": 5.988}, "sites": [["Zr", "4a", 0, 0.75, 0.125], ["Si", "4b", 0, 0.25, 0.375], ["O", "16h", 0, 0.066, 0.1958]], "starting_structure": "a measured one from the Crystallography Open Database"}, "defect_in_r²SCAN": {"supercell_vectors_Å": [[6.623, -6.623, 5.988], [6.623, 6.623, 5.988], [-6.623, -6.623, 5.988]], "the_16_nearest_atoms_from_the_guest_by_charge_Å": {"+1, not settled": [["O", -1.24, 0.0, 0.82], ["O", 1.24, 0.0, 0.83], ["O", 0.0, 0.72, -1.45], ["O", 0.0, -0.74, -1.46], ["Zr", 0.0, 0.0, 2.64], ["O", 0.0, 2.1, 2.21], ["O", 0.0, -2.1, 2.21], ["O", 1.2, 3.25, 0.01], ["O", 1.2, -3.25, 0.01], ["O", -1.2, 3.25, 0.01], ["O", -1.2, -3.26, 0.01], ["Zr", 3.28, 0.0, 1.15], ["Si", 0.0, 3.29, 1.12], ["Si", 0.0, -3.29, 1.11], ["Zr", -3.28, 0.0, 1.15], ["Zr", 0.0, 0.0, -3.54]], "0": [["O", -0.02, 1.22, -1.05], ["O", 1.22, -0.02, 1.05], ["O", -1.23, 0.01, 1.05], ["O", 0.01, -1.24, -1.04], ["Zr", 0.0, 0.0, -2.95], ["Zr", 0.0, -0.01, 2.95], ["O", 0.01, 2.07, 2.54], ["O", -2.08, -0.03, -2.54], ["O", 2.08, 0.0, -2.54], ["O", -0.02, -2.08, 2.54], ["O", -1.23, 3.32, 0.42], ["O", -3.32, 1.21, -0.42], ["O", 1.22, 3.32, 0.42], ["O", 3.33, 1.22, -0.42], ["O", 3.32, -1.23, -0.42], ["O", 1.22, -3.33, 0.42]], "-1": [["O", 1.23, 0.08, 1.03], ["O", -1.23, 0.08, 1.04], ["O", 0.0, -1.1, -1.19], ["O", 0.0, 1.34, -1.05], ["Zr", 0.0, 0.11, 2.82], ["Zr", 0.0, 0.06, -3.0], ["O", 0.0, -2.01, 2.53], ["O", 2.08, 0.16, -2.61], ["O", -2.08, 0.16, -2.61], ["O", 0.0, 2.23, 2.51], ["O", 1.23, -3.19, 0.37], ["O", -1.23, -3.19, 0.37], ["Zr", 0.0, -3.11, -1.55], ["Si", 0.0, -3.2, 1.43], ["Zr", 3.22, 0.11, 1.44], ["O", 3.31, -1.11, -0.5]], "-2": [["O", 0.0, 1.22, -1.09], ["O", 1.22, -0.01, 1.09], ["O", -1.23, -0.01, 1.09], ["O", 0.0, -1.23, -1.09], ["Zr", 0.0, -0.01, -2.85], ["Zr", 0.0, -0.01, 2.86], ["O", 2.12, -0.01, -2.58], ["O", 0.0, 2.11, 2.59], ["O", -2.12, -0.01, -2.58], ["O", 0.0, -2.13, 2.59], ["Zr", 0.0, 3.2, -1.49], ["Zr", 3.21, -0.01, 1.5], ["Zr", -3.21, -0.01, 1.5], ["Zr", 0.0, -3.22, -1.49], ["O", 1.23, 3.31, 0.44], ["O", -1.23, 3.31, 0.44]]}}}, "notes": {"on all the methods": ["Charges from +2 to −2 were calculated, in a supercell of 96 atoms whose images lie 11.1 Å apart. There, at one mean-value k-point, away from Γ, VASP relaxed 63 defect structures with PBEsol, and then, with r²SCAN, the best at each charge that the defect held. A relaxation stops, often at its first step in the second functional, once it is predicted to gain under 4 meV more in the first or 8 meV in the second (16 after its first step), and that gain is counted. One that runs out of steps may have up to 50 meV left. The size correction (after Kumagai and Oba) uses a static permittivity of 11.9 to 12.6 by axis. Of the structures in PBEsol, 36 began from random distortions, at charges of +2, +1, 0, −1 and −2, and 17 of these came to no usable end. Where PBEsol left other forms near the best there, the lowest few were relaxed in r²SCAN too. Last, six in PBEsol began from the best structure of a nearby charge. That stage found no clearly lower state that is counted.", "Only the nearest neighbours are listed, so longer bonds may be left out.", "Every value leaves out spin–orbit coupling, which in r²SCAN hardly changes the host's gap.", "The host was relaxed with its symmetry kept. On a coarser k-mesh that both codes took, VASP's gap with the supercell's PAW files differs from our DFT code's in HSE06 by +0.007 eV (+0.1%), and in DD-RSH-CAM by +0.024 eV (+0.3%).", "DD-RSH-CAM's share of exact exchange comes from the electronic permittivity in r²SCAN, and wasn't made self-consistent. Fitted to the screening in the random-phase approximation on r²SCAN's bands, its inverse range is 1.47 Å⁻¹.", "The search can still miss a lower structure. In 91 settled defects of a random sample, twelve further random starting structures at each charge that they held lowered the least energy at some Fermi level by over 0.1 eV in 11, in r²SCAN's first supercell. The median of those falls was 0.4 eV (17% of the gap), and the largest 1.9 eV. Counting unstable charges too, 27 of 424 states fell by over 0.1 eV. This record's values include no such further random structures.", "To scale any error here, 0.1 eV is 1.6% of this crystal's gap in HSE06. The tests and other runs of ours that the methods' notes cite mostly used earlier builds of the programs."], "on r²SCAN": ["Aligned by the mean electrostatic potential, HSE06's valence-band top lies 0.82 eV below r²SCAN's, and its conduction-band bottom 0.40 eV above r²SCAN's, whose gap is 5.23 eV with the supercell's settings. Unless it is said below, a deep level stays put while those edges move, so its depth changes by that edge's shift.", "With r²SCAN, VASP also relaxed the states that are stable or nearly so in a larger supercell, of 252 atoms whose images lie 14.5 Å apart, and corrected them likewise. That changed their energies by −0.02 eV at +1, −0.11 eV at 0, −0.01 eV at −1, 0.00 eV at −1 with the hole trapped and +0.01 eV at −2. The results include those changes, while the structures and the relaxation that follows a capture are the first cell's. Any other charge takes the change of the nearest one that was repeated without a trapped carrier. Counting from the valence-band top, the first cell alone gave (+1/−1) unsettled at 0.95 eV; (−1/−2) at 1.81 eV.", "The level (0/−1) isn't settled, since if the localised hole comes out too deep, it comes out too near the valence band. The crossing (0/−2) doesn't depend on that, and lies 1.41 eV above the valence-band top. At the level (−1/−2) the hole is localised on a single O (one with 1 Be and 2 Zr neighbours). Its energy is taken from the orbital that it empties, in the distorted cell with that orbital filled, since r²SCAN would spread it out, and moves with the valence-band top from r²SCAN to HSE06.", "At a charge of −2, it has 4 O at 1.64 Å, where Si had 4 O at 1.62 Å. At a charge of 0, with two unpaired electrons and 74% of the atoms' spin on four O, it has 4 O at 1.61 Å, where Si had 4 O at 1.62 Å. At a charge of +1, with one unpaired electron and 73% of the atoms' spin on four O, it has 4 O at 1.49 to 1.63 Å, where Si had 4 O at 1.62 Å, and lies 0.4 Å off the site, and two O have formed a bond of 1.45 Å. At a charge of −1 the defect has the localised hole. 80% of its orbital is on one O. The O's bond to Be, of 1.63 Å, lengthens by 0.07 Å, and its 2 bonds to Zr, of 2.03 to 2.15 Å, lengthen by 0.19 Å.", "At a charge of −1 the defect can capture an electron from the conduction-band bottom, which frees 4.62 eV. The atoms then move, by 2.2 amu^½ Å in mass-weighted distance, and give 1.29 eV to phonons, so the emission peaks at 3.33 eV. Of that relaxation, 0.38 eV is the correction for the cell's size, mostly for the ions' polarisation beyond it. The motion and its forces are only those within the cell. By the forces that set off that motion, the phonons' mean energy is 65 meV, and so the Huang–Rhys factor is 20. That makes the band 0.68 eV wide at half its height in the cold, and 0.74 eV at 300 K. The two states' parabolas cross 2.2 eV up, which is the classical barrier to capture without light. Any error in HSE06's gap passes into these energies. Stiff modes rule the phonons' mean energy, so the Huang–Rhys factor is a lower bound. The electron is taken from its band's edge, though by this method it first traps itself in this crystal, by 0.57 eV, which would lower the zero-phonon line by as much. In our tests of an earlier version of this method in GaN, emission peaks were 0.15 to 0.9 eV too low, or 4 to 26% of its gap.", "The spin isn't settled, since in the first supercell, with three unpaired electrons the charge of +1 lies only about 0.02 eV higher than with one.", "By this method a hole also traps itself in the perfect crystal, by 0.32 eV, so no more than the rest of its depth binds it to the defect.", "These numbers aren't settled, and are only for information. Counted from the valence-band top, the runs put the level (0/−1) at 1.00 eV.", "O₂ is taken as no richer than at 1000 K and 1 bar, and all else is at 0 K. With the Fermi level less than 2.96 eV below the conduction-band bottom its energy is below zero, so it would form until it had pushed the Fermi level back.", "The charge −1 may not be stable, since its hole moves with a band edge that may lie far beyond HSE06's. The charge 0 is stable by only 0.05 eV, which is within this method's error, so it may not be stable at all. HSE06 often makes so wide a gap too narrow, by a few tenths of an eV or, in the widest, by over 2 eV, so levels may lie further from one edge or both than is given, and one just inside the true gap may be missed. The edges' error also passes into the formation energies of charged states, and of those with a shallow or localised carrier.", "The chemical potentials rest on energies at 0 K in r²SCAN, by our DFT code, of the elements, the host and any competing phases, each relaxed within its symmetry and searched for lower magnetic states in small cells. Those phases were picked from lists of known and predicted crystals by earlier calculations and learned potentials' estimates, so one may have been missed. Unmeasured cells that seem to be only the host with a little of the guest weren't counted.", "Between the charges +1 and 0 this Be's Bader charge changes by only 0.01 e, so the carriers that make that difference probably lie mostly on the host's atoms.", "Between the charges 0 and −2 this Be's Bader charge changes by only 0.01 e, so the carriers that make that difference probably lie mostly on the host's atoms."], "on HSE06": ["Our DFT code then relaxed the perfect cell and eight of the defect's structures in HSE06, on the same lattice. The perfect cell's atoms moved by up to 0.01 Å, which gained 0.01 eV, and the defect's structures were given the same moves beforehand. The valence-band top and the gap of 6.46 eV are HSE06's by our DFT code for the crystal's own cell, whose atoms were relaxed likewise, but on a k-mesh and with its symmetry kept. That widened the gap by 0.01 eV.", "At each structure's end our DFT code searched for a lower electronic state, with the net spin free. The atoms were held in that search, so it can miss a state that is lower only once they have moved. For the states that count it found none more than 0.03 eV lower.", "At a charge of +1 the defect was also relaxed from the structure and spin that it has in DD-RSH-CAM, which gave no clearly lower state that it holds tightly.", "With r²SCAN, VASP also relaxed the states that are stable or nearly so in a larger supercell, of 252 atoms whose images lie 14.5 Å apart, and corrected them likewise. That changed their energies by −0.02 eV at +1, −0.11 eV at 0, 0.00 eV at −1 and +0.01 eV at −2. HSE06 wasn't run in that cell, and its energies at those charges are given the same changes. Any other charge takes the change of the nearest one that was repeated without a trapped carrier. Where its own hole is spread and not trapped, that state takes the change of the one without it.", "As the Fermi level rises through the gap, the defect's charge goes from +2 to +1, then 0, then −1, then −2. (+2/+1) lies 0.19 eV above the valence-band top and 6.27 eV below the conduction-band bottom. (+1/0) lies 1.17 eV above the valence-band top and 5.29 eV below the conduction-band bottom. (0/−1) lies 1.29 eV above the valence-band top and 5.17 eV below the conduction-band bottom. (−1/−2) lies 1.58 eV above the valence-band top and 4.88 eV below the conduction-band bottom.", "Counting from the valence-band top, the study from r²SCAN's energies, in HSE06's gap of 6.45 eV on r²SCAN's structure, has (+1/0) at 0.91 eV; (0/−1) unsettled at 1.00 eV; (−1/−2) at 1.82 eV. That study's energy at a charge of −1 isn't plain r²SCAN's, whose self-interaction tends to spread a carrier. The trapped hole's energy is taken from its orbital, as calculated in the same structure without that carrier.", "At a charge of −2, it has 4 O at 1.65 Å, where Si had 4 O at 1.62 Å. At a charge of −1, with one unpaired electron and 84% of the atoms' spin on one O, it has 4 O at 1.61 to 1.72 Å, where Si had 4 O at 1.62 Å. At a charge of 0, with two unpaired electrons and 85% of the atoms' spin on two O, it has 4 O at 1.58 to 1.67 Å, where Si had 4 O at 1.62 Å. At a charge of +1, with one unpaired electron and 92% of the atoms' spin on two O, it has 4 O at 1.47 to 1.65 Å, where Si had 4 O at 1.62 Å, and lies 0.4 Å off the site, and two O have formed a bond of 1.32 Å. At a charge of +2, with two unpaired electrons and 85% of the atoms' spin on three O, it has 4 O at 1.44 to 1.63 Å, where Si had 4 O at 1.62 Å, and lies 0.4 Å off the site, and two O have formed a bond of 1.32 Å.", "The defect's own relaxation in HSE06 gained 0.45 eV at +2, 0.38 eV at +1, 0.57 eV at 0, 0.01 eV at −1 and 0.01 eV at −2. With self-interaction taken out, the study in r²SCAN traps a hole 1.82 eV from the valence-band top, at a charge of −1. Methods can differ by half an eV or more on such a carrier, even on one structure.", "At a charge of −1 the defect can capture an electron from the conduction-band bottom, which frees 4.88 eV. The atoms then move, by 2.4 amu^½ Å in mass-weighted distance, and give 1.50 eV to phonons, so the emission peaks at 3.37 eV. Of that relaxation, 0.38 eV is the correction for the cell's size, mostly for the ions' polarisation beyond it. The motion and its forces are only those within the cell. By the forces that set off that motion, the phonons' mean energy is 64 meV, and so the Huang–Rhys factor is 23. That makes the band 0.73 eV wide at half its height in the cold, and 0.80 eV at 300 K. The two states' parabolas cross 1.9 eV up, which is the classical barrier to capture without light. Any error in HSE06's gap passes into these energies. Stiff modes rule the phonons' mean energy, so the Huang–Rhys factor is a lower bound. This hybrid's light, as it's calculated here, wasn't checked against measurement.", "That near the valence-band top, and at so high a charge, (+2/+1) may not lie in the gap at all, given the error of the correction for the cell's size.", "The charge 0 is stable by only 0.06 eV, which is within this method's error, so it may not be stable at all. HSE06 often makes so wide a gap too narrow, by a few tenths of an eV or, in the widest, by over 2 eV, so levels may lie further from one edge or both than is given, and one just inside the true gap may be missed.", "The search didn't go past a charge of +2, at which two O are bonded to each other. Such a state can often take a further hole, so a higher charge may be stable.", "The search can miss holes that are trapped on separate anions, and the hybrid was given a further start for them only where its notes say so, on one choice of atoms. So a state with several holes may lie lower than any here, by some tenths of an eV or more, which would move or add levels on the valence band's side."], "on DD-RSH-CAM": ["Our DFT code then relaxed the perfect cell and seven of the defect's structures in DD-RSH-CAM, on the same lattice. The perfect cell's atoms moved by up to 0.01 Å, which gained 0.12 eV, and the defect's structures were given the same moves beforehand. The valence-band top and the gap of 8.00 eV are DD-RSH-CAM's by our DFT code for the crystal's own cell, whose atoms were relaxed likewise, but on a k-mesh and with its symmetry kept. That narrowed the gap by 0.01 eV. DD-RSH-CAM's share of exact exchange falls from 100% at short range to 26% at long range, which is the inverse of the crystal's electronic permittivity, and is half way between at 0.3 Å. Where a band edge is made of d levels whose shell isn't full, DD-RSH-CAM's gap can be far too wide: by 1 to 3 eV in the monoxides from MnO to NiO (Liu et al., 2020, J. Phys.: Condens. Matter 32, 015502). In our tests it is 0.7 eV too wide in TiO₂, whose shell is empty, and in LiCoO₂, whose cobalt has no moment, it is 6.5 eV where HSE06 gives 4.2.", "At each structure's end our DFT code searched for a lower electronic state, with the net spin free. The atoms were held in that search, so it can miss a state that is lower only once they have moved. For the states that count it found none more than 0.03 eV lower.", "With r²SCAN, VASP also relaxed the states that are stable or nearly so in a larger supercell, of 252 atoms whose images lie 14.5 Å apart, and corrected them likewise. That changed their energies by −0.02 eV at +1, −0.11 eV at 0, 0.00 eV at −1 and +0.01 eV at −2. DD-RSH-CAM wasn't run in that cell, and its energies at those charges are given the same changes. Any other charge takes the change of the nearest one that was repeated without a trapped carrier. Where its own hole is spread and not trapped, that state takes the change of the one without it.", "As the Fermi level rises through the gap, the defect's charge goes from +2 to +1, then 0, then −1, then −2. (+2/+1) lies 1.29 eV above the valence-band top and 6.70 eV below the conduction-band bottom. (+1/0) lies 1.98 eV above the valence-band top and 6.02 eV below the conduction-band bottom. (0/−1) lies 2.58 eV above the valence-band top and 5.42 eV below the conduction-band bottom. (−1/−2) lies 2.87 eV above the valence-band top and 5.13 eV below the conduction-band bottom.", "Counting from the valence-band top, the study from r²SCAN's energies, in HSE06's gap of 6.4 eV, has (+1/0) at 0.91 eV; (0/−1) unsettled at 1.00 eV; (−1/−2) at 1.82 eV. That puts (+1/0) 5.54 eV and (−1/−2) 4.62 eV below HSE06's conduction-band bottom. That study's energy at a charge of −1 isn't plain r²SCAN's, whose self-interaction tends to spread a carrier. The trapped hole's energy is taken from its orbital, as calculated in the same structure without that carrier.", "At a charge of −2, it has 4 O at 1.66 Å, where Si had 4 O at 1.62 Å. At a charge of −1, with one unpaired electron and 89% of the atoms' spin on one O, it has 4 O at 1.61 to 1.73 Å, where Si had 4 O at 1.62 Å. At a charge of 0, with two unpaired electrons and 89% of the atoms' spin on two O, it has 4 O at 1.58 to 1.68 Å, where Si had 4 O at 1.62 Å. At a charge of +1, with three unpaired electrons and 89% of the atoms' spin on three O, it has 4 O at 1.53 to 1.65 Å, where Si had 4 O at 1.62 Å. At a charge of +2, with two unpaired electrons and 91% of the atoms' spin on three O, it has 4 O at 1.43 to 1.62 Å, where Si had 4 O at 1.62 Å, and lies 0.4 Å off the site, and two O have formed a bond of 1.30 Å.", "The defect's own relaxation in DD-RSH-CAM gained 0.92 eV at +2, 0.49 eV at +1, 0.94 eV at 0, 0.04 eV at −1 and 0.03 eV at −2. With self-interaction taken out, the study in r²SCAN traps a hole 1.82 eV from the valence-band top, at a charge of −1. Methods can differ by half an eV or more on such a carrier, even on one structure.", "At a charge of −1 the defect can capture an electron from the conduction-band bottom, which frees 5.13 eV. The atoms then move, by 2.6 amu^½ Å in mass-weighted distance, and give 1.69 eV to phonons, so the emission peaks at 3.44 eV. Of that relaxation, 0.39 eV is the correction for the cell's size, mostly for the ions' polarisation beyond it. The motion and its forces are only those within the cell. By the forces that set off that motion, the phonons' mean energy is 65 meV, and so the Huang–Rhys factor is 26. That makes the band 0.78 eV wide at half its height in the cold, and 0.84 eV at 300 K. The two states' parabolas cross 1.8 eV up, which is the classical barrier to capture without light. Any error in DD-RSH-CAM's gap passes into these energies. Stiff modes rule the phonons' mean energy, so the Huang–Rhys factor is a lower bound. This hybrid's light, as it's calculated here, wasn't checked against measurement.", "The search didn't go past a charge of +2, at which two O are bonded to each other. Such a state can often take a further hole, so a higher charge may be stable.", "The search can miss holes that are trapped on separate anions, and the hybrid was given a further start for them only where its notes say so, on one choice of atoms. So a state with several holes may lie lower than any here, by some tenths of an eV or more, which would move or add levels on the valence band's side.", "At a charge of +2, some of the holes are in a bond between the host's own O atoms. In DD-RSH-CAM the lowest such bond that we found in the perfect crystal, calculated likewise, has its own level (+2/0) 1.01 eV above the valence-band top. To move two of the defect's holes into one far away would cost 1.18 eV at +2 (by that bond's energy in the first supercell)."]}, "run_times": ["HSE06 single point, with a search for lower states, in our DFT code, 2 runs (96 atoms): 385 to 512 s each on 8 vCPUs (AMD EPYC, Intel Xeon).", "HSE06 relaxation, with a search for lower states, in our DFT code, 9 runs (96 atoms): 219 to 9,843 s each on 8 vCPUs (AMD EPYC, Intel Xeon).", "HSE06 band edges of the host in our DFT code (12 atoms): 14 s on 16 vCPUs (AMD EPYC).", "HSE06 relaxation of the host's own cell in our DFT code (12 atoms): 37 s on 8 vCPUs (Intel Xeon).", "HSE06 band edges of the host in our DFT code (12 atoms): 145 s on 8 vCPUs (Intel Xeon).", "DD-RSH-CAM single point, with a search for lower states, in our DFT code, 2 runs (96 atoms): 607 to 680 s each on 8 vCPUs (AMD EPYC, Intel Xeon).", "DD-RSH-CAM relaxation, with a search for lower states, in our DFT code, 8 runs (96 atoms): 500 to 12,891 s each on 8 vCPUs (AMD EPYC, Intel Xeon).", "DD-RSH-CAM band edges of the host in our DFT code (12 atoms): 18 s on 16 vCPUs (AMD EPYC).", "DD-RSH-CAM relaxation of the host's own cell in our DFT code (12 atoms): 68 s on 8 vCPUs (AMD EPYC).", "DD-RSH-CAM band edges of the host in our DFT code (12 atoms): 216 s on 8 vCPUs (Intel Xeon).", "HSE06 single point of a reference in our DFT code, 2 runs (2 atoms): 10 to 11 s each on 8 vCPUs (AMD EPYC).", "r²SCAN single point, with a search for lower states, in our DFT code, 5 runs (96 atoms): 43 to 412 s each on 8 vCPUs (AMD EPYC, Intel Xeon).", "r²SCAN single point of a reference in our DFT code, 2 runs (2 atoms): 3 s each on 8 vCPUs (AMD EPYC)."]}